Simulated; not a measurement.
{"formula": "LiTaAs2O6", "space_group": "C2", "property": "effective masses", "method": {"name": "r²SCAN without spin–orbit coupling or phonons, as the bare bands' conductivity masses, averaged over each edge's carriers at 300 K", "program": "The DFT code and BoltzTraP2 26.3.1", "known_error": "We have no test on bands as narrow as its holes', whose masses depend strongly on the functional, and whose real carriers often hop as small polarons, while in our tests the electrons' masses of 12 semiconductors were 8% off HSE06's."}, "notes": ["A carrier's mass is the harmonic mean over directions.", "The distance to the next band is the least at one k-point, among the states within 0.1 eV of the edge.", "Spin–orbit coupling on its heavy atoms can change the masses markedly.", "Coordinates of k are in the reciprocal axes of the conventional cell.", "The remaining notes are on the crystal's structure and ground state.", "In a wide-gap oxide of Ti, V, Nb, Ta, Mo or W, the gap in r²SCAN is typically 0 to 15% below the measured edge of absorption, by our tests."], "structure": {"cell": {"a": 9.281, "b": 6.257, "c": 6.009, "beta": 127.89}, "sites": [["Li", "2a", 0, 0, 0], ["Ta", "2b", 0, 0.4158, 0.5], ["As", "4c", 0.2506, 0.0644, 0.6915], ["O", "4c", 0.0639, 0.6108, 0.3298], ["O", "4c", 0.066, 0.1506, 0.3469], ["O", "4c", 0.2472, 0.8345, 0.1889]], "relaxed_in": "r²SCAN", "starting_structure": "a calculated one from the Alexandria database"}, "values": {"electron_mass_mₑ": 2.7, "electron_masses_by_direction_mₑ": {"at 3° from a": 1.4, "along b": 3.1, "at 3° from the normal to the ab plane": 13}, "electron_density_of_states_mass_mₑ": 8.0, "effective_density_of_conduction_states_at_300_K_per_cm3": 5.6e+20, "conduction_bottom_at": "zone-boundary point k = (0.5, 0.5, 0)", "distance_to_the_next_conduction_band_eV": 0.0, "hole_mass_mₑ": 4.0, "hole_masses_by_direction_mₑ": {"at 17° from the normal to the ab plane": 2.8, "at 17° from a": 4.2, "along b": 6.3}, "hole_density_of_states_mass_mₑ": 6.2, "effective_density_of_valence_states_at_300_K_per_cm3": 3.9e+20, "valence_top_at": "near k = (0.4, 0, −0.58)", "distance_to_the_next_valence_band_eV": 0.37}, "ground_state": {"method": "r²SCAN", "program": "dft", "energy_above_hull_meV_per_atom": 75, "magnetic_order": "none"}, "run_times": {"this_property": ["r²SCAN single point with band energies, 2 runs (10 atoms, 4×4×4 k-mesh): 13 s (bands at 1 k-point) and 36 s (bands at 116 k-points) on 4 vCPUs (Intel Xeon).", "r²SCAN single point with band energies, 4 runs (10 atoms, 4×4×4 k-mesh): from 4 s (bands at 263 k-points) to 19 s (bands at 320 k-points) on 16 vCPUs, summing to 49 s.", "BoltzTraP2, band interpolation and Boltzmann transport (10 atoms, 5 bands, 641 irreducible k-points): 18 s on 4 vCPUs (Intel Xeon).", "Together these used 18 vCPU-minutes."]}}